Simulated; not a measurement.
{"series": "IrCp(CO)2* → IrCp(CO)* + CO* (Cp is cyclopentadienyl, C5H5), on the clean faces of conductors", "what_changes": "the face", "about": "These values are gathered from the members' own records, and the series may have further members that aren't given here. A pair of members is compared in the methods that have both. The methods disagree on it if two put it in opposite orders, each by more than any stated margin, and it's otherwise too close to tell if one is within that margin. Signs are counted likewise. A percentage is null where the mean size is within the margin. Agreement between methods doesn't show that they're right.", "quantities": [{"quantity": "the reaction's energy, in eV", "methods_and_checks": ["Plane-wave PAW DFT. rev-vdW-DF2 made the structures and vibrations, from starts that learned potentials proposed, and r²SCAN+rVV10, optB88-vdW and RPBE are single points on those structures. optB88-vdW is close kin to rev-vdW-DF2, so their agreement shows little, and RPBE has no dispersion, so it binds large fragments too weakly. A star marks what is adsorbed. Each fragment is alone in its cell on a clean face, where a film that grows is crowded and rough. Energies are electronic, with no zero-point energy unless they say so. Against 9 binding energies of H, O and small molecules on Ru, Rh and Ir, derived from measurements, the mean absolute error was 0.33 eV (29% of the mean size) in rev-vdW-DF2, 0.49 (43%) in r²SCAN+rVV10, 0.33 (29%) in optB88-vdW and 0.29 (25%) in RPBE. In rev-vdW-DF2, all of them were too strong. RPBE's error is mostly that of NH₃ and two alkanes, which it binds too weakly or not at all. In rev-vdW-DF2, 7 differences between them of over 0.2 eV (0.61 on average) were 25% off, and 100% had the right sign. So rev-vdW-DF2 missed our pass mark (0.2 eV and 25%, with differences under 50% off and 85% right in sign). Trends between faces are barely tested. No measured case had a halogen, a precursor or a large ligand, or was on Mo or a compound. In all 26 whole reactions that were checked against tabulated enthalpies (of metal halides, carbonyls and RuO₄), all four methods put the way from the gaseous precursor to the film too far uphill, by a mean 1.6 to 1.9 eV a molecule (47% to 57% of the mean size). Their spread doesn't show this error, and how it's shared among the steps is unknown."], "members": [{"member": "Ir(100)", "note": "IrCp(CO)2* has a ring that lies on the slab, and holds its Ir by only one carbon, so it's well on the way to splitting. IrCp(CO)* has a ring that lies on the slab, and holds its Ir by only one carbon, so it's well on the way to splitting.", "rev-vdW-DF2": -0.41, "r²SCAN+rVV10": -0.47, "optB88-vdW": -0.45, "RPBE": -0.52}, {"member": "Ir(111)", "note": "IrCp(CO)2* has a ring that lies on the slab, and holds its Ir by only one carbon, so it's well on the way to splitting.", "rev-vdW-DF2": -0.35, "r²SCAN+rVV10": -0.42, "optB88-vdW": -0.41, "RPBE": -0.88}, {"member": "Ir(211)", "note": "IrCp(CO)2* has a ring that lies on the slab, and holds its Ir by only one carbon, so it's well on the way to splitting. IrCp(CO)2* has a pose 0.35 eV lower in rev-vdW-DF2 that counts as broken, though its Ir–C distance is only 2.79 Å, so its energy depends on where a bond is taken to end. IrCp(CO)* has a ring that lies on the slab, and holds its Ir by only one carbon, so it's well on the way to splitting.", "rev-vdW-DF2": -0.73, "r²SCAN+rVV10": -0.86, "optB88-vdW": -0.7, "RPBE": -0.93}, {"member": "IrAl(110)", "rev-vdW-DF2": -0.61, "r²SCAN+rVV10": -0.66, "optB88-vdW": -0.64, "RPBE": -0.72}, {"member": "IrSi(011)", "note": "IrCp(CO)2* has a ring that lies on the slab, and holds its Ir by only one carbon, so it's well on the way to splitting.", "rev-vdW-DF2": -0.2, "r²SCAN+rVV10": 0.07, "optB88-vdW": -0.4, "RPBE": -0.32}], "agreement": {"margin": 0.05, "all methods but RPBE": {"on_each_member's_sign": {"agree": 4, "disagree": 1}, "on_each_pair's_order": {"agree": 7, "disagree": 0, "too_close_to_tell": 3}}, "all methods": {"on_each_member's_sign": {"agree": 4, "disagree": 1}, "on_each_pair's_order": {"agree": 5, "disagree": 2, "too_close_to_tell": 3}}, "r²SCAN+rVV10 against rev-vdW-DF2": {"on_each_member's_sign": {"agree": 4, "disagree": 1}, "on_each_pair's_order": {"agree": 9, "disagree": 0, "too_close_to_tell": 1}, "mean_difference": -0.008, "mean_absolute_difference_as_percent_of_the_mean_size": 25.2, "mean_absolute_difference_in_changes_between_members_as_percent_of_their_mean_size": 62.1}, "optB88-vdW against rev-vdW-DF2": {"on_each_member's_sign": {"agree": 5, "disagree": 0}, "on_each_pair's_order": {"agree": 7, "disagree": 0, "too_close_to_tell": 3}, "mean_difference": -0.06, "mean_absolute_difference_as_percent_of_the_mean_size": 15.7, "mean_absolute_difference_in_changes_between_members_as_percent_of_their_mean_size": 37.1}, "RPBE against rev-vdW-DF2": {"on_each_member's_sign": {"agree": 5, "disagree": 0}, "on_each_pair's_order": {"agree": 7, "disagree": 2, "too_close_to_tell": 1}, "mean_difference": -0.214, "mean_absolute_difference_as_percent_of_the_mean_size": 46.5, "mean_absolute_difference_in_changes_between_members_as_percent_of_their_mean_size": 70.5}}}, {"quantity": "the barrier, as the rise from the reactants to the highest of them, the top and the products, in eV", "methods_and_checks": ["Plane-wave PAW DFT. rev-vdW-DF2 made the structures and vibrations, from starts that learned potentials proposed, and r²SCAN+rVV10, optB88-vdW and RPBE are single points on those structures. optB88-vdW is close kin to rev-vdW-DF2, so their agreement shows little, and RPBE has no dispersion, so it binds large fragments too weakly. A star marks what is adsorbed. Each fragment is alone in its cell on a clean face, where a film that grows is crowded and rough. Energies are electronic, with no zero-point energy unless they say so. Against 15 barriers of small molecules on Ru, Rh, Ir and NiAl, derived from measurements (three are those of functionals that match molecular beams, one of them RPBE), the mean absolute error was 0.41 eV (46% of the mean size) in rev-vdW-DF2, 0.50 (55%) in r²SCAN+rVV10, 0.35 (39%) in optB88-vdW and 0.16 (18%) in RPBE. On average rev-vdW-DF2 put the 7 from the gas 0.56 eV (77%) too low, the 5 splittings on the surface 0.29 eV (31%) too low and the 3 recombinations 0.28 eV (22%) too high. In rev-vdW-DF2, 29 differences between them of over 0.2 eV (0.87 on average) were 58% off, and 86% had the right sign. So rev-vdW-DF2 missed our pass mark (0.2 eV and 25%, with differences under 50% off and 85% right in sign). RPBE met it. Trends between faces are barely tested. No measured case had a halogen, a precursor or a large ligand, or was on Mo or a silicide. In all 26 whole reactions that were checked against tabulated enthalpies (of metal halides, carbonyls and RuO₄), all four methods put the way from the gaseous precursor to the film too far uphill, by a mean 1.6 to 1.9 eV a molecule (47% to 57% of the mean size). Their spread doesn't show this error, and how it's shared among the steps is unknown."], "members": [{"member": "Ir(100)", "note": "On the lowest proposed path DFT found no saddle, and its start relaxed straight to the products. IrCp(CO)2* has a ring that lies on the slab, and holds its Ir by only one carbon, so it's well on the way to splitting. IrCp(CO)* has a ring that lies on the slab, and holds its Ir by only one carbon, so it's well on the way to splitting. On PET-MAD the molecule broke as it landed in 70 of 112 tries, so it probably also has a faster way to split than this one.", "rev-vdW-DF2": 0.11, "r²SCAN+rVV10": 0.06, "optB88-vdW": 0.1, "RPBE": 0.11}, {"member": "Ir(111)", "note": "IrCp(CO)2* has a ring that lies on the slab, and holds its Ir by only one carbon, so it's well on the way to splitting.", "rev-vdW-DF2": 0.32, "r²SCAN+rVV10": 0.3, "optB88-vdW": 0.27, "RPBE": 0.0}, {"member": "Ir(211)", "note": "IrCp(CO)2* has a ring that lies on the slab, and holds its Ir by only one carbon, so it's well on the way to splitting. IrCp(CO)2* has a pose 0.35 eV lower in rev-vdW-DF2 that counts as broken, though its Ir–C distance is only 2.79 Å, so its energy depends on where a bond is taken to end. IrCp(CO)* has a ring that lies on the slab, and holds its Ir by only one carbon, so it's well on the way to splitting. On PET-MAD the molecule broke as it landed in 21 of 112 tries, so it probably also has a faster way to split than this one.", "rev-vdW-DF2": 0.07, "r²SCAN+rVV10": 0.06, "optB88-vdW": 0.05, "RPBE": 0.02}, {"member": "IrAl(110)", "rev-vdW-DF2": 0.27, "r²SCAN+rVV10": 0.23, "optB88-vdW": 0.23, "RPBE": 0.19}, {"member": "IrSi(011)", "note": "IrCp(CO)2* has a ring that lies on the slab, and holds its Ir by only one carbon, so it's well on the way to splitting.", "rev-vdW-DF2": 0.37, "r²SCAN+rVV10": 0.58, "optB88-vdW": 0.0, "RPBE": 0.0}], "agreement": {"margin": 0.05, "all methods but RPBE": {"on_each_member's_sign": {"agree": 3, "disagree": 0, "too_close_to_tell": 2}, "on_each_pair's_order": {"agree": 4, "disagree": 3, "too_close_to_tell": 3}}, "all methods": {"on_each_member's_sign": {"agree": 2, "disagree": 0, "too_close_to_tell": 3}, "on_each_pair's_order": {"agree": 2, "disagree": 5, "too_close_to_tell": 3}}, "r²SCAN+rVV10 against rev-vdW-DF2": {"on_each_member's_sign": {"agree": 5, "disagree": 0}, "on_each_pair's_order": {"agree": 7, "disagree": 0, "too_close_to_tell": 3}, "mean_difference": 0.018, "mean_absolute_difference_as_percent_of_the_mean_size": 28.9, "mean_absolute_difference_in_changes_between_members_as_percent_of_their_mean_size": 67.9}, "optB88-vdW against rev-vdW-DF2": {"on_each_member's_sign": {"agree": 3, "disagree": 0, "too_close_to_tell": 2}, "on_each_pair's_order": {"agree": 4, "disagree": 2, "too_close_to_tell": 4}, "mean_difference": -0.098, "mean_absolute_difference_as_percent_of_the_mean_size": 43.0, "mean_absolute_difference_in_changes_between_members_as_percent_of_their_mean_size": 92.6}, "RPBE against rev-vdW-DF2": {"on_each_member's_sign": {"agree": 2, "disagree": 0, "too_close_to_tell": 3}, "on_each_pair's_order": {"agree": 2, "disagree": 3, "too_close_to_tell": 5}, "mean_difference": -0.164, "mean_absolute_difference_as_percent_of_the_mean_size": 71.9, "mean_absolute_difference_in_changes_between_members_as_percent_of_their_mean_size": 124.7}}}]}